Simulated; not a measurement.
{"formula": "La4PtSi3", "space_group": "Pmm2", "property": "band gap", "method": {"name": "HSE06, without phonons or spin–orbit coupling", "program": "dft", "known_error": "In our tests HSE06 closed several narrow gaps, of up to 0.3 eV, and an optical one of 0.75 eV. A zero can also be false where the real crystal has a lower symmetry."}, "notes": ["The remaining notes are on the crystal's structure and ground state.", "r²SCAN can give a metal moments that are too large, or that the real one lacks, and can choose the wrong order."], "caution": "The crystal's structure or ground state is in some doubt; see the notes after the results.", "structure": {"cell": {"a": 4.106, "b": 4.43, "c": 11.463}, "sites": [["La", "1a", 0, 0, 0], ["La", "1b", 0, 0.5, 0.5004], ["La", "1c", 0.5, 0, 0.2874], ["La", "1d", 0.5, 0.5, 0.7752], ["Pt", "1a", 0, 0, 0.7196], ["Si", "1b", 0, 0.5, 0.2082], ["Si", "1c", 0.5, 0, 0.5769], ["Si", "1d", 0.5, 0.5, 0.0812]], "relaxed_in": "r²SCAN", "starting_structure": "a guess, made by putting other elements into a known structure and scaling its cell"}, "values": {"band_gap_eV": 0.0}, "ground_state": {"method": "r²SCAN", "program": "dft", "energy_above_hull_meV_per_atom": 47, "band_gap_eV": 0.0, "band_gap_with_spin_orbit_eV": 0.0, "magnetic_order": "ferromagnetic", "kind_of_order_is_decided_in_this_method": false}, "notes_on_the_results": {"notes": ["Neither spin has a gap at the Fermi level in HSE06.", "The remaining notes are on the crystal's structure and ground state.", "The magnetic order is undecided, since the lowest states are too close to rank with confidence."]}, "run_times": {"this_property": ["HSE06 single point with band energies (8 atoms, 72 k-points, bands at 12 k-points, spin-polarised): 81 s on 16 vCPUs (AMD EPYC)."]}}